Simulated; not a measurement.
{"material": "amorphous SiO₂/largely crystalline HfO₂ with an oxide layer of 75% Gd and 25% Be", "family": "dipole layers between amorphous silica and largely crystalline hafnia", "design": {"dopant": "Be", "codopant": "Gd", "share": 75}, "added_cations_1e14_per_cm2": {"Be": 1.81, "Gd": 5.44}, "method": "Learned potentials made this structure. NEP89 quenched the two films, and PET-MAD relaxed them, and then, with every mass set to 25 u, melted the middle of the stack at 5000 K, held it at 3200 K for 4.5 ps, cooled it to 1400 K in 9 ps and then to 100 K, and relaxed it. r²SCAN in VASP at 420 eV (PAW, Γ point, dipole correction) then relaxed it for up to 12 steps, towards 0.12 eV/Å. Atoms tagged 0 stayed where the potentials put them, and those tagged 2 moved as one body. A threshold shift is the vacuum step of a blank, which is the same stack with a layer of HfO₂, less this stack's. The learned potential is poor for open 4f shells, so it melted Y in place of Gd, and only the DFT relaxation tells the two apart. There Gd is trivalent, with its 4f electrons held in the core, so their levels are left out of the gap. Our DFT code has no PAW file of Eu, Gd or Yb with 4f in the core, so VASP calculated these cells. The undoped ones are our DFT code's.", "check_against_measurements": "This method missed its check: for six elements, differences between mean shifts were 0.32 V off, where 0.25 was allowed and predicting no change gives 0.44. That supports a large change's direction, and not its size. The other quantities are unchecked. No measured shift was compared for Be. Measured with Gd alone, in other stacks: about −0.35 V from a cap of unknown dose, though +0.11 V without the gate's silicon overlayer (Caraveo-Frescas et al., Applied Physics Letters, 2012).", "limits": "There is no silicon channel, gate metal or fixed charge, and the layer was put at the interface by hand. The potentials have no explicit long-range electrostatics. PET-MAD's energies favour large dipoles more than r²SCAN's do, so it probably exaggerates differences between layers. The slab's free faces can set its gap. The melt's height is fixed by an assumed volume for each oxide, which the added thickness mostly repeats.", "note": "This is one small glass. Its step scatters from glass to glass by 0.6 to 1.2 V, depending on the layer, so only the mean of many is a prediction. A state's shares are of its weight inside VASP's PAW spheres, and another division would give other shares.", "zero_of_the_shifts": "The blank only adds HfO₂ to HfO₂, which should shift nothing, yet its vacuum step lies 0.26 ± 0.05 V from that of the stack with no layer, for an unknown cause. So the zero of these shifts is unsure by about that much, and those from the blank were mostly more negative than the measured ones.", "threshold_shift_of_all_cells_V": {"mean": -0.339, "standard_error": 0.062, "cells": 125, "mean_from_the_stack_with_no_layer": -0.072}, "r2SCAN": {"vacuum_step_hafnia_less_silica_eV": -1.672, "slab_gap_eV": 3.578, "highest_filled_state_shares": {"O": 0.93, "Si": 0.0, "Hf": 0.0, "Gd": 0.06, "Be": 0.0}, "lowest_empty_state_shares": {"O": 0.15, "Si": 0.0, "Hf": 0.74, "Gd": 0.1, "Be": 0.0}, "threshold_shift_V": 0.244, "largest_force_left_eV_per_angstrom": 0.103, "dopants": {"Be": {"effective_coordination_number": 2.91, "oxygen_bond_angstrom": 1.562, "share_of_its_oxygens_on_Si": 0.83, "share_of_its_oxygens_on_Hf": 0.0}, "Gd": {"effective_coordination_number": 5.52, "oxygen_bond_angstrom": 2.304, "share_of_its_oxygens_on_Si": 0.56, "share_of_its_oxygens_on_Hf": 0.5}}, "Si_O_Si_bridges": 39, "oxygens_on_one_Si": 18, "O_O_bonds": 0}, "structure_from_the_learned_potentials": {"cell_angstrom": [10.5, 10.5, 29.0], "elements": "O Si Si Si O O O Si O O O Si Si O Si O Si Si Si O Si O O Si O O O Si Si O O O O O Si O O Si O O Si O O O O Si O O Si O O O O Si O Si O O O Si Si O O Si O O O O O O O O O O O O O O O Hf O O O Hf O O O Hf O O Hf O Hf O O O O Hf O O O Hf O O Hf O O Hf Hf Hf O O O Hf O Hf O O O O O Hf Hf Hf Hf O O O Hf Hf O O Hf O O O Hf Hf Hf O Hf O O O Gd Gd Gd O O Gd O O O O O Gd O Gd Be O O Be O", "tags": "0011110000011011100100011010011000111010011111001101010011111000110111101221211111121212122121112112222112212112212122121212211112221222112122211111111111111111111", "positions_angstrom": [[3.377, 3.662, 6.075], [4.443, 4.417, 7.059], [7.092, 6.482, 9.246], [4.765, 2.69, 15.51], [10.056, 5.207, 14.068], [3.852, 6.13, 10.596], [4.053, 10.207, 8.524], [3.452, 9.07, 7.521], [10.32, 10.194, 5.889], [0.429, 7.787, 7.172], [9.6, 4.135, 7.387], [7.044, 10.322, 13.591], [4.708, 10.209, 10.087], [0.727, 4.237, 5.432], [7.676, 2.057, 15.736], [4.092, 0.944, 10.923], [3.646, 7.475, 11.564], [1.226, 7.245, 8.521], [0.24, 4.218, 8.505], [4.427, 7.083, 13.061], [5.361, 7.169, 7.004], [0.87, 9.965, 8.344], [9.397, 2.346, 5.398], [9.609, 7.609, 10.827], [0.923, 1.357, 9.981], [4.699, 8.564, 6.617], [7.972, 2.124, 10.552], [9.644, 3.925, 5.8], [10.428, 0.563, 9.019], [6.398, 2.884, 15.222], [9.076, 10.481, 9.746], [4.219, 6.012, 6.936], [7.773, 5.666, 8.031], [6.551, 6.678, 6.012], [1.171, 1.606, 11.553], [6.242, 5.345, 10.068], [10.034, 3.792, 9.926], [0.819, 9.331, 6.844], [4.369, 3.567, 16.797], [2.749, 7.837, 8.359], [1.814, 3.294, 6.278], [8.139, 7.422, 10.054], [2.401, 2.576, 11.848], [7.419, 8.861, 14.187], [4.152, 3.2, 14.099], [3.78, 7.867, 14.553], [6.019, 4.172, 6.667], [0.948, 5.666, 8.617], [7.78, 0.496, 10.62], [6.362, 10.448, 10.048], [9.992, 1.498, 7.766], [10.02, 8.799, 11.836], [1.41, 1.772, 5.868], [4.672, 4.81, 10.024], [2.364, 9.515, 6.393], [7.235, 5.285, 6.522], [2.714, 6.822, 15.108], [4.653, 3.71, 11.204], [0.312, 7.72, 9.758], [9.157, 3.087, 11.125], [8.923, 5.435, 12.972], [4.112, 3.984, 8.584], [5.928, 7.349, 8.532], [10.37, 1.303, 6.184], [9.609, 6.294, 11.774], [10.328, 9.535, 17.91], [1.483, 3.366, 7.876], [7.984, 0.068, 12.216], [5.588, 0.29, 13.302], [8.424, 4.081, 12.164], [3.218, 9.304, 14.167], [8.346, 4.826, 5.405], [1.41, 0.253, 12.393], [3.402, 5.28, 21.784], [10.401, 0.029, 21.781], [8.701, 6.655, 16.098], [6.901, 7.807, 21.594], [5.181, 6.696, 19.946], [5.078, 8.207, 15.567], [3.405, 7.832, 19.412], [3.3, 1.103, 18.0], [1.605, 1.291, 19.958], [1.24, 4.565, 16.402], [10.402, 3.806, 23.17], [2.91, 8.973, 17.653], [8.65, 2.512, 23.541], [6.67, 6.871, 17.709], [1.651, 1.142, 22.064], [7.956, 0.786, 14.692], [5.15, 7.764, 23.55], [3.402, 3.804, 23.167], [8.977, 2.992, 15.684], [5.153, 1.141, 22.064], [1.628, 9.108, 19.814], [8.624, 6.653, 19.742], [4.434, 1.12, 15.635], [3.4, 2.553, 21.581], [0.376, 2.79, 15.998], [5.197, 1.387, 19.958], [1.655, 4.952, 23.601], [3.401, 0.026, 21.778], [8.651, 6.398, 22.081], [1.651, 2.512, 23.535], [0.263, 1.649, 17.706], [8.616, 0.017, 18.28], [8.652, 10.209, 23.598], [10.402, 5.282, 21.788], [6.705, 8.094, 19.398], [10.4, 9.061, 23.177], [1.69, 10.441, 18.312], [5.651, 5.613, 15.511], [5.151, 2.511, 23.536], [10.394, 2.557, 21.583], [10.387, 8.051, 19.492], [5.152, 4.951, 23.6], [0.079, 2.675, 19.493], [10.392, 7.808, 21.595], [8.649, 7.766, 23.556], [8.581, 9.187, 19.781], [6.9, 2.555, 21.582], [3.395, 6.204, 18.045], [8.651, 1.145, 22.067], [8.587, 5.764, 17.906], [5.154, 6.393, 22.078], [6.903, 3.804, 23.169], [9.914, 4.295, 18.565], [7.143, 4.382, 17.943], [0.119, 6.795, 17.824], [3.564, 2.466, 19.442], [3.402, 9.06, 23.173], [6.903, 5.28, 21.786], [1.653, 10.207, 23.595], [6.955, 7.19, 15.287], [5.15, 10.207, 23.596], [1.649, 7.765, 23.548], [8.653, 4.953, 23.602], [5.223, 5.239, 17.624], [1.556, 5.368, 18.229], [6.902, 9.059, 23.176], [1.875, 3.736, 19.32], [1.652, 6.394, 22.078], [6.902, 0.027, 21.781], [3.399, 7.805, 21.593], [7.464, 5.994, 13.575], [3.456, 0.766, 13.516], [4.809, 9.968, 17.093], [10.12, 10.398, 13.6], [0.939, 1.388, 14.834], [10.191, 2.181, 12.047], [6.785, 2.744, 19.33], [7.029, 9.473, 17.75], [8.773, 1.524, 19.76], [4.37, 8.781, 10.854], [4.972, 9.112, 19.245], [2.128, 7.706, 11.94], [0.543, 6.688, 15.293], [7.481, 1.539, 17.284], [5.373, 4.888, 13.43], [0.89, 8.302, 12.591], [4.898, 3.941, 19.246], [0.436, 8.482, 14.101], [3.759, 2.435, 11.145], [1.556, 6.588, 19.953]]}, "structure_after_r2SCAN": {"cell_angstrom": [10.5, 10.5, 29.0], "elements": "O Si Si Si O O O Si O O O Si Si O Si O Si Si Si O Si O O Si O O O Si Si O O O O O Si O O Si O O Si O O O O Si O O Si O O O O Si O Si O O O Si Si O O Si O O O O O O O O O O O O O O O Hf O O O Hf O O O Hf O O Hf O Hf O O O O Hf O O O Hf O O Hf O O Hf Hf Hf O O O Hf O Hf O O O O O Hf Hf Hf Hf O O O Hf Hf O O Hf O O O Hf Hf Hf O Hf O O O Gd Gd Gd O O Gd O O O O O Gd O Gd Be O O Be O", "tags": "0011110000011011100100011010011000111010011111001101010011111000110111101221211111121212122121112112222112212112212122121212211112221222112122211111111111111111111", "positions_angstrom": [[3.377, 3.662, 6.075], [4.443, 4.417, 7.059], [7.081, 6.464, 9.248], [4.823, 2.674, 15.378], [10.124, 4.935, 13.948], [3.852, 6.126, 10.507], [4.053, 10.207, 8.524], [3.452, 9.07, 7.521], [10.32, 10.194, 5.889], [0.429, 7.787, 7.172], [9.6, 4.135, 7.387], [7.006, 10.15, 13.381], [4.729, 10.226, 10.037], [0.727, 4.237, 5.432], [7.666, 1.988, 15.441], [4.1, 0.956, 10.875], [3.701, 7.493, 11.439], [1.226, 7.245, 8.521], [0.24, 4.218, 8.505], [4.5, 7.12, 12.904], [5.361, 7.169, 7.004], [0.87, 9.965, 8.344], [9.397, 2.346, 5.398], [9.606, 7.563, 10.826], [0.924, 1.389, 9.94], [4.699, 8.564, 6.617], [7.981, 2.081, 10.439], [9.644, 3.925, 5.8], [10.428, 0.563, 9.019], [6.434, 2.922, 14.982], [9.081, 10.426, 9.673], [4.219, 6.012, 6.936], [7.773, 5.666, 8.031], [6.551, 6.678, 6.012], [1.152, 1.519, 11.522], [6.234, 5.317, 10.069], [10.056, 3.768, 9.919], [0.819, 9.331, 6.844], [4.502, 3.369, 16.813], [2.749, 7.837, 8.359], [1.814, 3.294, 6.278], [8.121, 7.374, 10.091], [2.371, 2.488, 11.859], [7.524, 8.744, 13.998], [4.088, 3.249, 14.063], [3.859, 7.814, 14.402], [6.019, 4.172, 6.667], [0.948, 5.666, 8.617], [7.774, 0.46, 10.489], [6.36, 10.463, 9.901], [9.992, 1.498, 7.766], [10.001, 8.796, 11.775], [1.41, 1.772, 5.868], [4.664, 4.791, 9.99], [2.364, 9.515, 6.393], [7.235, 5.285, 6.522], [2.852, 6.674, 14.875], [4.597, 3.693, 11.172], [0.285, 7.699, 9.742], [9.16, 3.013, 11.054], [8.962, 5.302, 12.9], [4.112, 3.984, 8.584], [5.928, 7.349, 8.532], [10.37, 1.303, 6.184], [9.666, 6.255, 11.786], [10.46, 9.398, 17.466], [1.483, 3.366, 7.876], [7.958, -0.023, 12.049], [5.53, 0.0, 13.06], [8.403, 4.008, 12.061], [3.226, 9.261, 14.199], [8.346, 4.826, 5.405], [1.382, 0.084, 12.227], [3.55, 5.102, 21.322], [10.548, -0.149, 21.318], [8.848, 6.577, 15.797], [7.048, 7.629, 21.131], [5.366, 6.507, 19.441], [5.196, 8.118, 15.355], [3.511, 7.737, 18.984], [3.366, 0.991, 17.564], [1.718, 1.128, 19.508], [1.454, 4.426, 16.058], [10.55, 3.628, 22.707], [3.06, 8.857, 17.292], [8.798, 2.334, 23.079], [6.866, 6.782, 17.369], [1.799, 0.964, 21.601], [7.842, 0.689, 14.45], [5.298, 7.586, 23.087], [3.55, 3.626, 22.704], [9.023, 2.814, 15.336], [5.301, 0.964, 21.601], [1.75, 8.981, 19.383], [8.804, 6.516, 19.355], [4.642, 1.084, 15.363], [3.548, 2.375, 21.118], [0.439, 2.788, 15.576], [5.302, 1.229, 19.471], [1.803, 4.774, 23.138], [3.549, -0.152, 21.315], [8.799, 6.22, 21.618], [1.798, 2.334, 23.072], [0.346, 1.542, 17.262], [8.775, -0.109, 17.872], [8.799, 10.031, 23.135], [10.55, 5.104, 21.326], [6.876, 8.002, 19.008], [10.548, 8.884, 22.714], [1.801, 10.326, 17.872], [5.692, 5.536, 15.388], [5.299, 2.333, 23.073], [10.542, 2.379, 21.12], [10.544, 7.92, 19.067], [5.3, 4.773, 23.137], [0.24, 2.52, 19.053], [10.54, 7.631, 21.132], [8.796, 7.588, 23.093], [8.756, 9.06, 19.358], [7.048, 2.377, 21.119], [3.512, 6.102, 17.685], [8.798, 0.967, 21.604], [8.765, 5.628, 17.542], [5.301, 6.216, 21.615], [7.05, 3.626, 22.706], [10.068, 4.146, 18.137], [7.292, 4.309, 17.606], [0.288, 6.651, 17.439], [3.745, 2.403, 18.939], [3.549, 8.882, 22.71], [7.051, 5.102, 21.323], [1.8, 10.029, 23.132], [7.032, 7.089, 15.136], [5.298, 10.029, 23.133], [1.796, 7.588, 23.085], [8.801, 4.775, 23.139], [5.394, 5.214, 17.531], [1.72, 5.222, 17.849], [7.049, 8.882, 22.713], [2.017, 3.589, 18.932], [1.799, 6.217, 21.615], [7.05, -0.151, 21.318], [3.547, 7.627, 21.13], [7.521, 5.892, 13.48], [3.441, 0.7, 13.402], [4.973, 9.921, 16.784], [10.025, 10.324, 13.499], [1.108, 1.349, 14.544], [10.156, 2.074, 12.002], [6.946, 2.604, 18.919], [7.196, 9.337, 17.367], [8.95, 1.345, 19.354], [4.447, 8.78, 10.76], [5.128, 8.955, 18.919], [2.186, 7.767, 11.79], [0.671, 6.618, 14.99], [7.517, 1.414, 16.968], [5.363, 4.853, 13.291], [1.028, 8.504, 12.417], [5.098, 3.878, 19.093], [0.551, 8.503, 13.954], [3.715, 2.422, 11.108], [1.699, 6.463, 19.537]]}, "run_times": ["melt and quench of 2 cells with the learned potential PET-MAD, 64 runs (163 atoms): 2,070 to 7,181 s each on 4 vCPUs (AMD EPYC, Intel Xeon).", "r²SCAN relaxation in VASP, 127 runs (163 atoms): 736 to 7,932 s each on 16 vCPUs (AMD EPYC, Intel Xeon).", "HSE06 single point in VASP, 4 runs (163 atoms): 1,262 to 3,246 s each on 16 vCPUs (AMD EPYC)."]}